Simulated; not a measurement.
{"formula": "Cs2CuHgBr6", "space_group": "I4/mmm", "property": "a calculation that gave no result", "of": {"calculation": "magnetocrystalline anisotropy", "settings": {"functional": "r2SCAN", "self-consistent": false}}, "method": {"name": "magnetocrystalline anisotropy, for the crystal as relaxed in r²SCAN+U+rVV10 (U = 3 eV on Cu)", "program": "dft"}, "notes": ["The remaining notes are on the crystal's structure and ground state.", "In our tests on five chlorides and bromides, the gap in r²SCAN with a U was up to 1.5 eV too narrow.", "r²SCAN+U+rVV10 can choose the wrong magnetic order, or give one to a crystal that really has none."], "structure": {"cell": {"a": 7.696, "c": 10.983}, "sites": [["Cs", "4d", 0, 0.5, 0.25], ["Cu", "2a", 0, 0, 0], ["Hg", "2b", 0, 0, 0.5], ["Br", "4e", 0, 0, 0.272], ["Br", "8h", 0.2237, 0.2237, 0]], "relaxed_in": "r²SCAN+U+rVV10 (U = 3 eV on Cu)", "starting_structure": "a calculated one, made by putting other elements into a structure from the Materials Project or the Crystallography Open Database and relaxing it with the learned potential PET-OMat"}, "ground_state": {"method": "r²SCAN+U+rVV10", "program": "dft", "energy_above_hull_meV_per_atom": 0, "magnetic_order": "antiferromagnetic"}, "notes_on_the_results": {"notes": ["The anisotropy is not settled, since second variation couldn't be solved, and self-consistent runs alone aren't made for an order of so low a symmetry. The finest k-mesh has 24 points, with a smearing of 0.05 eV."]}, "run_times": {"this_calculation": ["r²SCAN single point with force-theorem magnetic anisotropy, stopped by an error (20 atoms, 24 k-points, spin-polarised): 2.1 min on 16 vCPUs (Intel Xeon).", "r²SCAN single point (20 atoms, 24 k-points, spin-polarised): 26 s on 16 vCPUs (Intel Xeon).", "pymatgen, Ewald sums of magnetic dipoles: 1 s on 4 vCPUs (AMD EPYC).", "Together these used 41 vCPU-minutes."]}}